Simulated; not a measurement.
{"formula": "BaCaAs2", "space_group": "P-6m2", "property": "effective masses", "method": {"name": "r²SCAN+rVV10 without spin–orbit coupling or phonons, as the bare bands' conductivity masses, averaged over each edge's carriers at 300 K", "program": "The DFT code and BoltzTraP2 26.3.1"}, "notes": ["A carrier's mass is the harmonic mean over directions.", "The distance to the next band is the least at one k-point, among the states within 0.1 eV of the edge.", "Spin–orbit coupling splits a degenerate valence top, and can make the holes' density-of-states mass lighter."], "caution": "Some of these results are doubtful; see the notes after them.", "structure": {"cell": {"a": 4.751, "c": 6.362}, "sites": [["Ba", "1a", 0, 0, 0], ["Ca", "1d", "1/3", "2/3", 0.5], ["As", "2i", "2/3", "1/3", 0.3019]], "relaxed_in": "r²SCAN+rVV10", "starting_structure": "a calculated one from the Open Quantum Materials Database"}, "values": {"electron_mass_mₑ": 0.24, "electron_masses_by_direction_mₑ": {"in the ab plane": 0.78, "along c": 0.1}, "electron_density_of_states_mass_mₑ": 0.37, "effective_density_of_conduction_states_at_300_K_per_cm3": 5.7e+18, "conduction_bottom_at": "A", "distance_to_the_next_conduction_band_eV": 2.3, "hole_mass_mₑ": 0.75, "hole_masses_by_direction_mₑ": {"in the ab plane": 0.82, "along c": 0.63}, "hole_density_of_states_mass_mₑ": 1.1, "effective_density_of_valence_states_at_300_K_per_cm3": 3e+19, "valence_top_at": "Γ", "distance_to_the_next_valence_band_eV": 0.0}, "ground_state": {"method": "r²SCAN+rVV10", "program": "dft", "energy_above_hull_meV_per_atom": 2, "magnetic_order": "none"}, "notes_on_the_results": {"notes": ["Two bands meet at the valence top.", "The gap of these bands, 0.19 eV, is well under HSE06's with spin–orbit coupling, 0.46, so a light band's mass is probably too light.", "The remaining notes are on the crystal's structure and ground state.", "In r²SCAN+rVV10, a gap as narrow as this crystal's is often half the real one, or less."], "on_the_method": {"known_error": "These bands' gap is far from HSE06's, which our tests don't cover, and a light band's mass can then be off by a factor of two or more."}}, "run_times": {"this_property": ["r²SCAN+rVV10 single point with band energies, 4 runs (4 atoms, 245 k-points): from 11 s (bands at 48 k-points) to 19 s (bands at 128 k-points) on 4 vCPUs (AMD EPYC), summing to 62 s.", "r²SCAN+rVV10 single point with band energies, 2 runs (4 atoms, 245 k-points, bands at 320 k-points): 7 to 9 s each on 16 vCPUs (AMD EPYC).", "BoltzTraP2, band interpolation and Boltzmann transport (4 atoms, 3 bands, 373 irreducible k-points): 34 s on 4 vCPUs (AMD EPYC).", "Together these used 11 vCPU-minutes."]}}